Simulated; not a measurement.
{"formula": "RbAlF4", "space_group": "P4/mmm", "property": "spin–orbit splittings at the band edges", "method": {"name": "r²SCAN with spin–orbit coupling", "program": "dft", "known_error": "In our tests on 11 semiconductors with no atom heavier than tellurium, r²SCAN's split-off energies were typically 5% under the measured ones (in Carrier and Wei, arXiv:cond-mat/0403409), while its gaps are usually too narrow, and its spin splittings have had only one test against measurement (Sakano et al., arXiv:1205.3005)."}, "notes": ["The bands, and so the gap, were made self-consistent with spin–orbit coupling, with no atom moved.", "The crystal has an inversion, which with time reversal keeps every level twofold, so no band's spins are split.", "The remaining notes are on the crystal's structure and ground state.", "A measured crystal that otherwise matches it is reported with a distortion to a lower symmetry, which the calculated one lacks.", "The gap of a halide in r²SCAN is typically 25 to 35% too narrow, by our tests."], "structure": {"cell": {"a": 3.658, "c": 6.267}, "sites": [["Rb", "1a", 0, 0, 0], ["Al", "1d", 0.5, 0.5, 0.5], ["F", "2e", 0, 0.5, 0.5], ["F", "2h", 0.5, 0.5, 0.2186]], "relaxed_in": "r²SCAN", "starting_structure": "a calculated one from the Materials Project"}, "values": {"r²SCAN_gap_without_the_coupling_eV": 8.06, "r²SCAN_gap_with_the_coupling_eV": 8.06, "valence_top_at": "X", "conduction_bottom_at": "Γ", "valence_spin_splitting_meV": 0, "valence_spin_splitting_coefficient_α_eV_Å": 0, "conduction_spin_splitting_meV": 0, "conduction_spin_splitting_coefficient_α_eV_Å": 0}, "ground_state": {"method": "r²SCAN", "program": "dft", "energy_above_hull_meV_per_atom": 0, "magnetic_order": "none"}, "notes_on_the_results": {"notes": ["Without the coupling, neither edge is a threefold level that lies clear of the other bands, so no split-off energy is given."]}, "run_times": {"this_property": ["r²SCAN+SOC single point with band energies (6 atoms, 100 k-points, with a search for the band edges over many further k-points): 4 s on 16 vCPUs (AMD EPYC)."]}}